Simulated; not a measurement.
{"formula": "HgCdO2", "space_group": "C2/m", "property": "phonon-limited carrier mobility", "of": {"carriers": "electrons"}, "method": {"name": "An attempt at the iterated Boltzmann equation with all phonons and electron–phonon matrix elements in PBEsol at the structure given, dipoles and quadrupoles included, on bands that our own script fitted to HSE06's, without spin–orbit coupling", "program": "ABINIT 10.8.3, and our DFT code for HSE06's bands", "known_error": "In our tests it found imaginary phonons in several crystals that exist at 300 K, among them halides of silver and thallium, and cubic perovskites."}, "notes": ["The remaining notes are on the crystal's structure and ground state.", "The gap of an oxide of Zn, Cd, In or tetravalent Sn in r²SCAN is often half the real one."], "caution": "Some of these results are doubtful; see the notes after them.", "structure": {"cell": {"a": 6.043, "b": 3.476, "c": 6.297, "beta": 101.27}, "sites": [["Hg", "2a", 0, 0, 0], ["Cd", "2d", 0, 0.5, 0.5], ["O", "4i", 0.129, 0, 0.3139]], "relaxed_in": "r²SCAN", "starting_structure": "a calculated one from the Materials Project"}, "values": {"drift_mobility_300K_cm2_per_V_s": null}, "ground_state": {"method": "r²SCAN", "program": "our DFT code", "energy_above_hull_meV_per_atom": 0, "magnetic_order": "none"}, "notes_on_the_results": {"notes": ["No value is given, since the crystal's softest phonons come out imaginary or near zero between the wavevectors that were calculated, either because it is very soft or unstable, or because there are too few of those. PBEsol, which didn't relax this structure and has no long-range dispersion forces, may also be at fault for those phonons.", "The run's numbers follow all the same, and may be far off. Its mobility at 300 K came out at 160 cm²/(V s) as a mean over directions, with principal values of 110, 140 and 220. Real phonons near zero energy scatter too strongly, since nothing here stiffens them as the atoms' own motion would at 300 K.", "The electrons lie in one valley at Γ.", "Averaged over the electrons at 300 K, their conductivity mass is 0.37 mₑ as a mean over directions and their density-of-states mass 0.39 mₑ. The mobility and that conductivity mass imply that they lose their momentum every 33 fs.", "With PBEsol's gap widened by 1.44 eV to HSE06's, the electronic permittivity is 4.9 and the static one 8.7 as a mean over directions. The difference between their inverses, 0.091, and the polar phonons' energy set how strongly those of long wavelength scatter. The highest phonon has 86 meV. At shorter wavelengths the scattering keeps more of PBEsol's own screening.", "With a third as many wavevectors for the carriers, the mobility is 18% higher, so a finer mesh would probably lower it further."]}, "run_times": {"this_property": ["ABINIT, PBEsol search for band valleys with its ground state (4 atoms): 3.5 min on 32 vCPUs (Intel Xeon).", "ABINIT, PBEsol DFPT electron–phonon coupling with its ground state and iterative Boltzmann mobilities, completed despite a soft phonon (4 atoms, 75-point q-mesh, k-meshes up to 66×66×42 near the band edge): 3.6 h on 60 vCPUs (AMD EPYC)."]}}